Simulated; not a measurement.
{"formula": "CuSeF", "space_group": "P2/m", "property": "a calculation that gave no result", "of": {"calculation": "magnetocrystalline anisotropy", "settings": {"functional": "r2SCAN", "self-consistent": false}}, "method": {"name": "magnetocrystalline anisotropy, for the crystal as relaxed in r²SCAN", "program": "dft"}, "notes": ["The remaining notes are on the crystal's structure and ground state.", "Without a U, r²SCAN can turn an insulating oxide or halide with moments into a metal."], "caution": "The crystal's structure or ground state is in some doubt; see the notes after the results.", "structure": {"cell": {"a": 4.981, "b": 3.397, "c": 5.677, "beta": 104.9}, "sites": [["Cu", "1a", 0, 0, 0], ["Cu", "1h", 0.5, 0.5, 0.5], ["Se", "2m", 0.2024, 0, 0.6503], ["F", "2n", 0.2501, 0.5, 0.1606]], "relaxed_in": "r²SCAN", "starting_structure": "a calculated one from the Open Quantum Materials Database"}, "ground_state": {"method": "r²SCAN", "program": "dft", "energy_above_hull_meV_per_atom": 91, "magnetic_order": "antiferromagnetic", "kind_of_order_is_decided_in_this_method": false}, "notes_on_the_results": {"notes": ["The anisotropy is not settled, since the spins' response to spin–orbit coupling comes out unstable. An unstable response may be the method's fault, or the calculated collinear order may be no minimum.", "The remaining notes are on the crystal's structure and ground state.", "Another structure of this formula, one from Alexandria in space group C2/m, lies 13 meV per atom below the crystal.", "The magnetic order is undecided, since the lowest states are too close to rank with confidence. DFT often gives a metal weak moments that the real one lacks, so this one's may not be real."]}, "run_times": {"this_calculation": ["r²SCAN single point with force-theorem magnetic anisotropy, stopped by an error, 3 runs (12 atoms, 216 k-points, spin-polarised): 88 s to 2.6 min each on 16 vCPUs (AMD EPYC), summing to 5.8 min."]}}